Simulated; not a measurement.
{"formula": "Sr3Mg3Ag8", "space_group": "Immm", "property": "orbital make-up of the electronic states", "method": {"name": "r²SCAN, with Löwdin's projections of the states", "program": "our DFT code", "known_error": "In our tests on 61 crystals, our DFT code and VASP agreed within 0.05 eV on a centre and 1 point on a share nine times in ten, but another choice of orbitals often changes a share by 10 to 60% of itself, and typically moves a centre by 0.1 eV, or by 0.3 for an early metal's d and 0.7 for a metal's p."}, "notes": ["Our DFT code projects the states on free atoms' orbitals, made orthogonal by Löwdin's method, and our own script averages over energy, so counts and shares are approximate.", "A shell's centre is the mean energy of the middle 80% of its filled states, over all its element's atoms, and its marks are the means around their 10% and 90% points. Its count includes its share of the bonds, so a formally empty shell has one too.", "Energies are from the Fermi level, and states are counted down to −12 eV. A shell may have gaps between its marks, so its centre is a mean and needn't be a level. Weight in a distant band can pull a mark far out, and the centre too.", "Densities of states are of both spins, and are converged to about 5%, except beside narrow peaks and in dips. Those at the Fermi level are averaged over about 0.1 eV, so beside a steep edge they take in its tail.", "The empty d shell of Sr is projected on for the shares, and not for the counts.", "The d shell of Sr is wide enough to take in part of the neighbours' states, so its weight at the Fermi level can be too high."], "caution": "Some of these results are doubtful; see the notes after them.", "values": {"filled_shells": {"Ag 4d": {"electrons_per_atom": 9.9, "centre_eV": -5.0, "lower_mark_eV": -5.7, "upper_mark_eV": -4.1}}, "states_at_the_fermi_level_per_eV_per_atom": 0.38, "mean_states_per_eV_per_atom_in_ranges_from_the_fermi_level": {"−1.5 to 0 eV": 0.33, "−0.3 to 0 eV": 0.37, "0 to 0.3 eV": 0.41, "0 to 1.5 eV": 0.49}, "shares_at_the_fermi_level_percent": {"Sr 4d": 30, "Ag 4d": 4, "the rest": 66}, "states_at_the_fermi_level_per_eV_per_atom_of_its_element": {"Sr 4d": 0.53, "Ag 4d": 0.027}}, "structure": {"cell": {"a": 4.772, "b": 9.831, "c": 14.095}, "sites": [["Sr", "2a", 0, 0, 0], ["Sr", "4i", 0, 0, 0.292], ["Mg", "2d", 0.5, 0, 0.5], ["Mg", "4h", 0, 0.2076, 0.5], ["Ag", "8l", 0, 0.2855, 0.1289], ["Ag", "8l", 0, 0.3549, 0.3312]], "relaxed_in": "r²SCAN", "starting_structure": "a calculated one from the Alexandria database"}, "ground_state": {"method": "r²SCAN", "program": "our DFT code", "energy_above_hull_meV_per_atom": 41, "magnetic_order": "none"}, "notes_on_the_results": {"notes": ["Within 1.5 eV of the Fermi level the density of states, per eV and atom and averaged over about 0.1 eV, is highest (0.55) at +0.40 eV. Within 1.5 eV of the Fermi level it is lowest (0.28) at −1.10 eV.", "The rest of the states lies in shells that aren't named, such as most elements' outer s, or in no orbital, as between the atoms. At the Fermi level it is so large that the named shells are a poor description. Most metals' empty p shells aren't projected on, so their neighbours' counts and shares take in part of that weight."]}, "run_times": {"this_property": ["Our DFT code, r²SCAN single point with density of states, 2 runs (14 atoms, 8×8×8 k-mesh, 15×15×15 k-mesh for the density of states): 2.6 to 3.8 min each on 16 vCPUs (Intel Xeon).", "Of these, the runs added for the analysis of the shells (methods run: r²SCAN) used 42 vCPU-minutes.", "Of these, the runs added for the analysis of the Fermi level (methods run: r²SCAN) used 60 vCPU-minutes.", "A calculation may also rest on runs that weren't added for it."]}}